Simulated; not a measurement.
{"formula": "LaMnPN", "space_group": "P4/nmm", "property": "magnetic ground state among collinear orders", "method": {"name": "r²SCAN", "program": "dft", "known_error": "On metals of V to Ni other than oxides and halides in our tests, it told rightly whether a magnet has a net moment or is an antiferromagnet in 82 of 96, made strong magnets' net moments 14% too large on average, and gave moments to 13 of 22 that have no magnetic order. Its competing phases and elements may have used any of our builds. Put on one zero, their energies agreed within 0.13 meV per atom in nine of ten, but about one magnetic run in fifty ended in another state."}, "notes": ["The moments are spins alone, and a site's is that within a sphere whose radius is about 0.4 of its atom's shortest bond.", "The polarisation is averaged over about 0.1 eV.", "Moments that are too large can reverse the polarisation's sign, as they do in iron.", "In our tests r²SCAN made most magnetic metals' net moments too large, a few by over half. A weak moment can be several times too large, and even a large one may not be real."], "caution": "Some of these results are doubtful; see the notes after them.", "structure": {"origin_choice": 2, "cell": {"a": 3.787, "c": 8.355}, "sites": [["La", "2c", 0.25, 0.25, 0.3352], ["Mn", "2a", 0.75, 0.25, 0], ["P", "2c", 0.25, 0.25, 0.8439], ["N", "2c", 0.25, 0.25, 0.6367]], "relaxed_in": "r²SCAN", "starting_structure": "a calculated one, made by putting other elements into a structure from the Materials Project or the Crystallography Open Database and relaxing it with the learned potential PET-OMat"}, "values": {"magnetic_order": "ferromagnetic", "kind_of_order_is_decided_in_this_method": true, "net_moment_μB_per_formula_unit": 1.88, "magnetisation_T": 0.37, "site_moments_μB": {"Mn": 1.91, "P": -0.04}, "spin_polarisation_at_fermi_level_percent": 31, "list_of_orders": [{"order": "parallel spins", "energy_meV_per_magnetic_atom": 0}, {"order": "spins opposed in none of the Mn–Mn pairs at 2.68 Å and all at 8.36 Å", "energy_meV_per_magnetic_atom": 3.0}, {"order": "spins opposed in half of the Mn–Mn pairs at 2.68 Å and none at 8.36 Å", "energy_meV_per_magnetic_atom": 113}, {"order": "spins opposed in half of the Mn–Mn pairs at 2.68 Å and all at 8.36 Å", "energy_meV_per_magnetic_atom": 115}, {"order": "spins opposed in all of the Mn–Mn pairs at 2.68 Å and all at 8.36 Å (2.5 μB on Mn)", "energy_meV_per_magnetic_atom": 170}]}, "ground_state": {"method": "r²SCAN", "program": "dft", "energy_above_hull_meV_per_atom": 20}, "notes_on_the_results": {"notes": ["By their coarse meshes of k-points, the list's energies can be several meV off.", "This is the lowest state found from 17 collinear starts. The list's distances and energies, per Mn, are from rougher runs with fewer k-points, on the structure relaxed from parallel spins. With the two compared states relaxed and with the full k-points, the best other state lies 4.3 meV per Mn higher. The list leaves out further states, from +122 up."]}}